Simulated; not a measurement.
{"material": "amorphous Ga₇₅Co₂₅", "nominal_atomic_percent": {"Co": 25.0, "Ga": 75.0}, "how_its_cells_were_made": "The learned potential PET-OMat-S 1.0 cooled 6 melts of about 100 atoms (starting temperature 1200 to 1400 K) at 9 to 11 K/ps, with its pressure corrected to DFT's, to 45% of their starting temperature, and then to 300 K in a few ps. VASP, in r²SCAN at one k-point, with collinear spin from a ferromagnetic start, then relaxed each glass's atoms and volume at 0 K. So fast a quench leaves more disorder than a real glass has, and the composition may really crystallise or unmix.", "cell": "Number 3 of 6. One cell's values scatter about the glass's.", "atoms_in_the_cell": {"Co": 25, "Ga": 75}, "structure": {"method": "A learned potential's quench, relaxed in r²SCAN by VASP.", "cubic_cell_side_angstrom": 11.47, "positions_angstrom": {"Co": [[9.66, 5.94, 3.78], [1.06, 7.02, 9.48], [10.54, 10.53, 2.91], [10.64, 9.38, 6.7], [3.16, 7.75, 10.99], [2.56, 5.02, 5.57], [7.06, 6.06, 0.26], [7.18, 4.83, 4.5], [0.54, 1.93, 8.52], [10.35, 0.75, 0.39], [7.58, 0.62, 8.77], [3.49, 7.31, 6.34], [7.74, 8.79, 11.4], [5.09, 7.89, 3.72], [4.54, 1.4, 3.71], [7.23, 2.55, 2.71], [6.49, 10.25, 7.18], [3.59, 9.97, 7.35], [10.32, 7.75, 10.8], [4.53, 4.02, 9.59], [2.56, 10.06, 0.71], [7.8, 9.54, 3.16], [6.02, 11.3, 10.87], [8.68, 5.07, 8.29], [1.42, 4.03, 1.19]], "Ga": [[8.22, 7.08, 9.83], [0.51, 11.38, 10.26], [2.63, 7.08, 4.07], [6.83, 2.66, 5.21], [6.74, 10.46, 1.37], [11.17, 9.1, 9.04], [11.29, 2.41, 1.92], [11.21, 0.17, 7.1], [1.5, 3.41, 6.94], [9.25, 10.68, 4.9], [4.98, 11.33, 8.73], [7.83, 0.72, 6.37], [6.59, 7.88, 1.78], [8.27, 8.58, 6.4], [0.94, 8.37, 0.02], [9.98, 9.67, 0.72], [1.43, 6.25, 7.28], [3.75, 8.38, 1.87], [10.48, 7.26, 5.71], [9.1, 4.55, 5.98], [1.18, 9.09, 2.59], [6.91, 9.52, 9.33], [2.62, 5.39, 9.95], [8.4, 11.26, 10.9], [3.36, 7.74, 8.66], [2.36, 0.46, 7.61], [2.3, 4.56, 3.31], [5.0, 6.43, 10.81], [3.42, 3.28, 0.15], [0.18, 5.04, 5.02], [5.57, 1.46, 1.34], [0.06, 5.53, 11.13], [1.51, 8.93, 7.01], [10.46, 6.53, 8.57], [0.48, 2.69, 10.86], [3.66, 2.89, 5.34], [9.89, 8.28, 3.23], [7.59, 7.18, 4.22], [4.81, 9.34, 11.08], [6.67, 0.33, 3.61], [5.22, 3.67, 3.3], [9.0, 0.77, 2.5], [9.3, 3.36, 3.61], [5.06, 5.91, 2.26], [9.25, 6.72, 1.09], [7.78, 4.95, 2.23], [6.04, 3.93, 0.4], [6.58, 5.01, 9.24], [10.62, 3.82, 8.64], [8.87, 4.57, 10.76], [8.59, 2.45, 0.58], [11.2, 5.11, 2.33], [3.99, 5.09, 7.53], [8.02, 2.82, 8.07], [7.19, 6.09, 6.73], [2.43, 9.84, 9.65], [3.59, 9.36, 5.0], [9.84, 1.26, 9.47], [10.67, 2.47, 6.0], [0.06, 1.01, 4.1], [0.84, 11.45, 1.47], [5.06, 5.87, 5.09], [6.29, 9.56, 4.92], [3.65, 11.07, 2.51], [5.04, 0.28, 5.96], [0.43, 9.98, 4.81], [2.56, 0.35, 4.93], [3.67, 0.49, 11.19], [2.79, 2.35, 9.31], [6.24, 2.08, 10.07], [4.99, 2.52, 7.72], [2.59, 2.14, 2.36], [2.54, 6.07, 1.09], [5.48, 8.21, 7.12], [8.98, 10.43, 7.96]]}}, "density": {"method": "The volume that VASP's r²SCAN gave after the learned potential's quench.", "known_error": "Against 31 measured amorphous metals it was 3% high on average, and its root-mean-square error in a change was 9%.", "g_per_cm3": 7.38}}